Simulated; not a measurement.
{"material": "amorphous Hf₅₇Zr₁₉Sc₁₆Ti₈ oxide", "family": "amorphous high-κ oxides", "design": {"base": "Hf", "second": "Zr", "second_percent": 19, "third": "Ti", "third_percent": 8, "fourth": "Sc", "fourth_percent": 16, "nitrogen": 0}, "nominal_atomic_percent": {"Hf": 19.52, "O": 65.75, "Sc": 5.48, "Ti": 2.74, "Zr": 6.51}, "method": "One cell of this glass, which learned potentials quenched from the melt and DFT then relaxed. One cell's values scatter about the glass's. Springs kept the hot anions from pairing. So fast a quench leaves more disorder than a real glass has, and the composition may really crystallise or unmix. VASP then calculated the cells in r²SCAN+rVV10 at one k-point, without spin. A cell counts as relaxed if no force is over 0.15 eV/Å. A learned potential proposes how the ions follow a strain or a field, and directions in which it slides are pinned. That can leave one cell's modulus a fifth too high. The moduli are Voigt's averages, an upper bound. Neighbours are counted within 1.32 times the cation's usual distance to its three nearest anions, and their means are over the cations. The mean bond length averages each kind of bond's median. The formation energy is from the elements' crystals and molecules, whose runs had their own cutoff and k-meshes, with no correction. The electrons' responses are plain r²SCAN's. The spectrum is of independent electrons on a finer mesh, with the empty bands raised by HSE06's shift. Tauc's line is fitted where α is 30,000 to 200,000 per cm, and no gap is given where it ends well below the cells' lowest transitions. The index is at 633 nm, from ε∞ in a finite field, with that spectrum's dispersion.", "check_against_measurements": {"summary": "Against measurements on dense films and bulk glasses of oxides and oxynitrides, this method's mean error, and its root-mean-square error in a change, were: density 1% low and 5% (45 cases); Young's modulus 18% low and 21% (29 cases); index 1% high and 3% (34 cases); dielectric constant κ 3% low and 37% (76 cases); Tauc gap 13% low and 23% (31 cases, and 1 with no value). Over amorphous materials of all sorts, they were 1% high and 2% for 50 bond lengths, and 1% high and 13% for 53 coordination numbers. No formation energy or thermal conductivity was compared.", "properties": {"density": {"bar": "met", "least_change_taken_as_resolved": "12%"}, "Young's modulus": {"bar": "missed, with an error in a change of 21% (23% among films), against a bar of 11% and 64% for predicting no change", "least_change_taken_as_resolved": "26%"}, "refractive index": {"bar": "missed, with an error in a change of 4.1% among films, against a bar of 3.5% and 19% for predicting no change", "least_change_taken_as_resolved": "7%"}, "dielectric constant κ": {"bar": "missed, with an error in a change of 37% (45% among films), against a bar of 15% and 90% for predicting no change", "least_change_taken_as_resolved": "57%"}, "Tauc gap": {"bar": "missed, with an error in a change of 23%, against a bar of 9% and 39% for predicting no change", "least_change_taken_as_resolved": "26%"}, "mean bond length": {"bar": "missed, with an error in a change of 2.7% among films, against a bar of 2% and 22% for predicting no change", "least_change_taken_as_resolved": "4%"}, "mean coordination number": {"bar": "missed, with an error in a change of 13% (15% among films), against a bar of 10% and 69% for predicting no change", "least_change_taken_as_resolved": "17%"}}}, "atoms_in_the_cell": {"Hf": 20, "O": 67, "Sc": 6, "Ti": 2, "Zr": 7}, "density_g_per_cm3": 7.414, "youngs_modulus_gpa": 137.387, "mean_coordination": 6.457, "mean_bond_length_angstrom": 2.11, "formation_energy_ev_per_atom": -3.683, "bulk_modulus_gpa": 113.477, "shear_modulus_gpa": 52.914, "failures": [], "structure_from_the_learned_potential": {"cubic_cell_side_angstrom": 10.827, "positions_angstrom": {"Hf": [[2.495, 6.13, 4.001], [1.906, 4.744, 10.602], [4.704, 8.036, 1.523], [10.432, 6.011, 7.968], [2.788, 8.861, 9.374], [5.844, 5.559, 4.142], [7.824, 9.654, 1.631], [4.885, 0.603, 1.602], [3.947, 1.074, 5.335], [3.493, 1.65, 8.797], [10.511, 5.032, 1.97], [6.205, 9.955, 7.644], [8.468, 4.226, 9.724], [7.313, 6.074, 1.419], [3.457, 8.698, 6.448], [3.202, 5.218, 7.618], [6.73, 6.736, 6.869], [6.886, 1.515, 9.69], [10.6, 0.638, 2.779], [7.569, 2.745, 1.78]], "O": [[1.501, 5.643, 8.686], [9.747, 7.955, 8.341], [10.21, 3.771, 8.829], [3.852, 4.844, 9.719], [8.83, 2.138, 10.427], [6.972, 0.572, 0.87], [4.392, 9.572, 8.287], [7.17, 5.837, 10.161], [2.525, 0.088, 9.683], [7.727, 6.858, 4.962], [1.799, 9.141, 7.599], [6.874, 4.614, 5.656], [7.696, 10.587, 8.889], [5.764, 9.699, 2.51], [7.014, 4.575, 2.835], [6.503, 7.89, 8.536], [9.762, 10.009, 6.769], [5.06, 9.976, 5.777], [2.211, 7.691, 5.259], [5.538, 2.555, 2.062], [6.884, 8.084, 0.692], [2.77, 2.66, 4.906], [4.893, 1.666, 10.376], [4.0, 0.89, 3.38], [4.079, 4.923, 3.743], [6.747, 3.364, 10.781], [8.018, 9.313, 3.74], [1.331, 4.699, 3.299], [3.849, 7.571, 10.537], [9.15, 9.027, 10.727], [10.126, 6.957, 5.863], [0.055, 9.921, 4.527], [5.138, 7.186, 5.509], [8.709, 4.38, 1.078], [8.827, 1.493, 2.699], [9.249, 6.791, 1.782], [3.992, 3.272, 7.543], [2.745, 0.927, 7.082], [2.946, 1.413, 1.23], [9.763, 4.315, 3.807], [7.326, 8.849, 6.319], [9.793, 9.69, 2.109], [5.271, 5.878, 0.936], [3.838, 9.823, 0.792], [5.652, 2.085, 5.445], [1.191, 8.966, 10.637], [7.407, 3.03, 8.337], [5.42, 5.39, 7.683], [2.278, 5.107, 5.843], [10.533, 4.506, 6.398], [3.035, 4.083, 1.286], [0.372, 3.693, 0.626], [5.63, 1.143, 7.982], [3.575, 7.201, 7.921], [0.107, 0.644, 8.542], [8.354, 5.683, 7.548], [3.344, 7.754, 2.928], [9.656, 5.974, 9.861], [6.148, 7.153, 2.942], [0.689, 7.509, 3.195], [0.986, 6.237, 0.873], [2.015, 2.851, 9.523], [0.159, 1.719, 5.73], [0.96, 2.154, 3.195], [1.508, 9.949, 2.316], [0.332, 0.842, 0.742], [2.506, 10.175, 5.174]], "Sc": [[9.705, 9.907, 8.836], [4.826, 3.865, 0.537], [2.874, 2.747, 2.841], [8.302, 7.51, 9.7], [6.23, 8.751, 4.393], [5.195, 6.421, 9.63]], "Ti": [[1.613, 8.984, 3.886], [2.021, 10.819, 0.664]], "Zr": [[0.827, 0.069, 6.528], [5.939, 3.254, 6.973], [9.236, 8.698, 5.351], [0.028, 2.175, 9.873], [8.987, 5.251, 5.359], [0.863, 3.433, 5.025], [0.014, 8.162, 1.242]]}}, "structure_relaxed_by_dft": {"cubic_cell_side_angstrom": 10.814, "positions_angstrom": {"Hf": [[2.481, 6.125, 3.989], [1.902, 4.745, 10.585], [4.708, 8.02, 1.511], [10.414, 5.995, 7.964], [2.776, 8.841, 9.346], [5.832, 5.562, 4.132], [7.821, 9.651, 1.628], [4.878, 0.603, 1.591], [3.943, 1.08, 5.326], [3.496, 1.647, 8.788], [10.493, 5.016, 1.968], [6.2, 9.946, 7.635], [8.447, 4.231, 9.71], [7.319, 6.075, 1.425], [3.472, 8.685, 6.429], [3.197, 5.205, 7.613], [6.729, 6.735, 6.855], [6.881, 1.511, 9.686], [10.589, 0.621, 2.762], [7.55, 2.749, 1.789]], "O": [[1.498, 5.648, 8.681], [9.712, 7.945, 8.331], [10.202, 3.789, 8.818], [3.849, 4.834, 9.701], [8.823, 2.141, 10.408], [6.958, 0.576, 0.857], [4.389, 9.556, 8.274], [7.155, 5.832, 10.151], [2.534, 0.08, 9.67], [7.717, 6.852, 4.954], [1.796, 9.122, 7.579], [6.857, 4.622, 5.648], [7.69, 10.571, 8.884], [5.768, 9.686, 2.494], [6.99, 4.57, 2.827], [6.487, 7.886, 8.521], [9.756, 9.996, 6.768], [5.062, 9.977, 5.774], [2.212, 7.687, 5.248], [5.514, 2.555, 2.064], [6.874, 8.077, 0.687], [2.775, 2.665, 4.894], [4.884, 1.658, 10.37], [4.0, 0.875, 3.375], [4.071, 4.923, 3.728], [6.737, 3.354, 10.777], [8.008, 9.301, 3.736], [1.326, 4.686, 3.282], [3.845, 7.557, 10.514], [9.142, 9.027, 10.729], [10.105, 6.939, 5.877], [0.064, 9.923, 4.523], [5.125, 7.2, 5.506], [8.691, 4.377, 1.076], [8.81, 1.467, 2.675], [9.244, 6.782, 1.787], [3.985, 3.263, 7.526], [2.758, 0.911, 7.076], [2.936, 1.405, 1.23], [9.73, 4.298, 3.795], [7.322, 8.842, 6.309], [9.778, 9.66, 2.127], [5.264, 5.884, 0.936], [3.83, 9.801, 0.789], [5.662, 2.074, 5.441], [1.183, 8.951, 10.609], [7.392, 3.028, 8.333], [5.403, 5.384, 7.657], [2.275, 5.105, 5.833], [10.511, 4.495, 6.392], [3.027, 4.074, 1.28], [0.37, 3.689, 0.62], [5.617, 1.145, 7.985], [3.567, 7.189, 7.908], [0.113, 0.641, 8.534], [8.33, 5.662, 7.562], [3.36, 7.737, 2.927], [9.645, 5.981, 9.865], [6.153, 7.148, 2.937], [0.698, 7.49, 3.201], [0.99, 6.226, 0.884], [2.012, 2.857, 9.495], [0.177, 1.724, 5.743], [0.945, 2.147, 3.192], [1.495, 9.911, 2.297], [0.331, 0.83, 0.738], [2.521, 10.156, 5.16]], "Sc": [[9.695, 9.895, 8.835], [4.823, 3.877, 0.546], [2.863, 2.742, 2.831], [8.281, 7.51, 9.691], [6.218, 8.761, 4.375], [5.189, 6.415, 9.606]], "Ti": [[1.616, 8.978, 3.891], [2.023, 10.795, 0.655]], "Zr": [[0.829, 0.069, 6.535], [5.936, 3.252, 6.964], [9.227, 8.686, 5.344], [0.028, 2.182, 9.866], [8.967, 5.226, 5.36], [0.86, 3.43, 5.015], [0.024, 8.151, 1.246]]}}, "run_times": ["melt and quench on the learned potential PET-MAD-S 1.6 (with VASP's single points, to correct its pressure), 6 runs (97 to 102 atoms): 8,510 to 12,440 s each on 4 vCPUs (AMD EPYC).", "r²SCAN+rVV10 relaxation in VASP, 6 runs (97 to 102 atoms): 313 to 1,542 s each on 16 vCPUs (AMD EPYC, Intel Xeon).", "r²SCAN response to a field in VASP, 4 runs (97 to 102 atoms): 958 to 5,210 s each on 16 vCPUs (AMD EPYC, Intel Xeon).", "r²SCAN+rVV10 force constants in VASP, 4 runs (97 to 102 atoms): 626 to 1,253 s each on 16 vCPUs (AMD EPYC, Intel Xeon).", "r²SCAN+rVV10 elastic constants in VASP, 5 runs (97 to 102 atoms): 1,237 to 1,723 s each on 16 vCPUs (AMD EPYC).", "HSE06 levels in VASP, 4 runs (97 to 102 atoms): 177 to 381 s each on 16 vCPUs (AMD EPYC, Intel Xeon).", "r²SCAN optical spectrum in VASP, 4 runs (97 to 102 atoms): 789 to 1,030 s each on 16 vCPUs (AMD EPYC).", "r²SCAN+rVV10 elastic constants in VASP, with no result: 2,462 s on 16 vCPUs (AMD EPYC)."]}